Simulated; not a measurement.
{"defect": "C in place of Si", "place": "1.3 Å into the amorphous SiO₂ from interface 1, the Si face, (0001), of 4H-SiC under SiO₂", "stack": "SiO₂ on the polar faces of 4H-SiC", "series": ["C on the Si site of amorphous SiO₂ in a stack of SiO₂ on the polar faces of 4H-SiC, by its depth at interface 1, the Si face, (0001), of 4H-SiC under SiO₂"], "model": "The clean cell has 282 atoms and is 11.1 × 11.1 Å in the plane. It repeats 15 Å of 4H-SiC and 11 Å of amorphous SiO₂, with no vacuum. In the plane the 4H-SiC has r²SCAN's lattice constant (a = 3.078 Å). The film is one small, fully bonded network of about 2.2 g/cm³, which stands in for the glass. Interface 1 has 11 Si–O bonds to the film, with one C adatom on three Si. Interface 2 has eight C–Si and three C–O bonds to the film. The cell is one of 48 networks that were annealed by switching bonds under a model of springs, with eight H atoms on chosen sorts of site. The learned potential PET-MAD relaxed the lowest, and r²SCAN chose among eight for a low energy, a clean gap, a small field in the channel and a usual density. The cell was aged until 47 anneals and pushes with PET-MAD proposed nothing that r²SCAN put 0.01 eV lower. r²SCAN then relaxed its atoms and its period. A real interface has many local structures, and this is only one.", "method": "Plane-wave PAW DFT in our DFT code, with waves that fade out about a cutoff of 510 eV and end at 561, the one k-point (¼, ¼, ¼) and 0.01 eV of Gaussian smearing. The meta-GGA r²SCAN and the screened hybrid HSE06 each relaxed all the atoms, at a fixed lattice. The learned potential PET-MAD, which knows no charge, relaxed 48 starts near this site and proposed 16 forms. Rough neutral single points, and then the relaxed states' orbitals, suggested which charges could be stable with the Fermi level between about -1.6 and 4.7 eV on HSE06's scale below. No charge past ±4 was tried, nor past ±2 in a cell that differs from the clean one only by an O atom or an added H. r²SCAN relaxed the likeliest forms, and some that were built by rule, with the charge +4, +3, +2, +1, 0 or −1. In each charge that it held, it also relaxed any new form among the lowest two that another learned potential found from those forms and 32 or more distortions. That search had two rounds, whose starts and forms are counted together, repeats included. The second had more and other distortions, and handed up to twice as many forms to r²SCAN. HSE06 relaxed the lowest of them and further starts, with the charge 0 or −1. Each charge's lowest state was then solved again, in every functional, with a free spin and a search for lower electronic states. A charge counts only if it stays at the defect. Its periodic images are removed by this study's own solution of Komsa and Pasquarello's model, with a Gaussian charge and a fitted dipole between layers of calculated permittivity, lined up at the far atoms. As a check, HSE06 relaxed each state again in a cell of twice the area, without that search. A layer's band edges are calculated apart, in the same functional on a k-mesh, and lined up by the potential at its inner atoms. They are the bulk material's, and lack a thin layer's confinement, though a monolayer's are those of the lone sheet. A crystal's have r²SCAN's shift from spin–orbit coupling, which nothing else has, and a glass's lie in the tails of its bands. No energy has vibrations or temperature.", "known_errors": "Against 10 measured levels of dangling bonds at Si and SiC under SiO₂, HSE06 was 0.58 eV off on average (28% of the gap). That failed our check, as it did no better between like cases than predicting no change. On Si its +1/0 levels were on average 0.31 eV too low (28%), and its 0/−1 levels 0.13 eV too high (12%). On SiC those of a C adatom over a second-layer C, which may not be the measured centre, were 2.01 eV too high (62%). On the hollow site, which was tried afterwards, its +1/0 level was 0.43 eV too low (13%), and its 0/−1 level 0.92 eV too high (28%). Against 46 measured levels of main-group defects in bulk crystals, placed in the middle of such stacks' channels, HSE06 gave a value for 43, and was 0.13 eV off on average (7% of the gap). That missed our marks, but beat predicting no change between like cases. Against 24 measured levels of transition metals placed likewise, HSE06 was 0.18 eV off on average (13% of the gap). That passed our check. Against 9 measured levels in insulators, which are less surely assigned, HSE06 gave a value for 7, and was 0.54 eV off on average (8% of the insulator's calculated gap), mostly too low. That missed our marks, but beat predicting no change between like cases. Against 36 measured valence offsets at insulators, HSE06 was 0.73 eV off on average (36% of their size), mostly too low. That missed our marks, but beat predicting no change between like cases. HSE06's isotropic hyperfine couplings were a median of 22% from 9 measured ones. That missed our marks, but beat predicting no change between like cases. This stack's HSE06 barrier for holes from 4H-SiC into amorphous SiO₂, at its (0001) face, is 0.64 eV (23%) under the median of 4 laboratories' measurements, which span 1.1 eV. This stack's HSE06 barrier for electrons from the valence edge of 4H-SiC into amorphous SiO₂, at its (0001) face, is 0.72 eV (12%) under one laboratory's measurement. A 4×4 k-mesh moved r²SCAN's formation energies of seven defects by up to 0.03 eV (about 1%) in a stack on Si that is 12 Å wide, and a Si vacancy's by 0.18 eV (about 5%) in one of 11 Å. The search for forms had one round unless the method says two, and it can miss a lower one, above all in a glass. After one round, a harder search put some charge over 0.1 eV lower in r²SCAN in 18 of 70 random defects, by 0.55 eV on average (19% of those formation energies) and up to 1.3. After two, a third round did so in 8 of 50 others, by 0.47 eV on average (23% of those formation energies) and up to 1.0. A state with fewer than two unpaired electrons had our DFT code's light search for lower electronic states, and its standard one lowered none of 180 such states. In 139 defects, VASP's r²SCAN levels on the same structures differed by 0.02 eV on average (0.8% of the first layer's HSE06 gap).", "notes": ["None of the other charges that were tried gave HSE06 a deep level in that range. This cell can't show a shallow level.", "The defect may have further levels in its own layer's wider gap, since a charge whose orbital lies in the bands of 4H-SiC can't be kept on it here."], "conventions": "Edges, levels and orbitals count from each functional's own valence edge of 4H-SiC, where that layer comes nearest to the defect. A formation energy has the Fermi level there, and exchanges atoms with graphite and Si. A solid element has its r²SCAN structure, a dense k-mesh, and no spin unless it's Cr, Mn, Fe, Co or Ni. Atoms keep their numbers in the clean stack. The near atoms' places count from the defect's centre, with z across the layers. Each is at its periodic image nearest that, so a bond may cross the cell's edge. An IAO charge is an atom's charge in our DFT code's intrinsic atomic orbitals.", "the_site_in_the_clean_stack_in_HSE06": {"atoms": [{"atom": "Si194", "bonds_angstrom": ["O 1.590", "O 1.627", "O 1.631", "O 1.648"], "bond_angles_degrees": [105.3, 105.8, 106.4, 110.5, 111.5, 117.4], "iao_charge": 1.8}]}, "band_edges_eV": {"HSE06": {"4H-SiC": {"valence": 0.0, "conduction": 3.13}, "amorphous SiO₂": {"valence": -2.23, "conduction": 5.24}}, "HISS": {"4H-SiC": {"valence": 0.0, "conduction": 3.67}, "amorphous SiO₂": {"valence": -2.6, "conduction": 5.94}}, "TASK": {"4H-SiC": {"valence": 0.0, "conduction": 2.96}, "amorphous SiO₂": {"valence": -2.07, "conduction": 6.43}}, "r²SCAN": {"4H-SiC": {"valence": 0.0, "conduction": 2.6}, "amorphous SiO₂": {"valence": -1.81, "conduction": 4.55}}, "G₀W₀ from HSE06, in the bulk crystal, on HSE06's scale, with no like correction to the defect's levels": {"known_error": "G₀W₀'s edges aren't shown to be better than the hybrids'. It has no vertex terms or vibrations, its gap of Si is 1.41 eV, or 26% over the 1.12 measured at room temperature, and a start from r²SCAN made seven crystals' gaps 6 to 15% narrower.", "4H-SiC": {"valence": -0.68, "conduction": 3.01}}}, "lowest held charges as the Fermi level rises through the gap of 4H-SiC": {"HSE06": ["0"], "HISS": ["0"], "TASK": ["0"], "r²SCAN": ["0"]}, "charge_states": [{"charge": "0", "formation_energy_eV": {"HSE06": 6.04, "HISS": 6.4, "r²SCAN": 6.37}, "in_HSE06": {"net_spin_moment_mu_B": 0, "atoms": [{"atom": "C283", "bonds_angstrom": {"O229": 1.351, "O277": 1.391, "O234": 1.401, "O222": 1.425}, "bond_angles_degrees": [106.1, 106.2, 108.9, 110.0, 112.2, 113.3], "iao_charge": 0.78}], "new_bonds_angstrom": {"O222–C283": 1.43, "O229–C283": 1.35, "O234–C283": 1.4, "O277–C283": 1.39}, "largest_move_of_a_host_atom_angstrom": {"within 5 Å": 0.39, "beyond": 0.18}, "included_correction_for_periodic_images_eV": 0.0, "near_atoms_angstrom": {"C283": [0.0, 0.0, 0.0], "O229": [0.17, 0.0, 1.34], "O277": [0.92, -0.91, -0.5], "O234": [0.23, 1.32, -0.42], "O222": [-1.32, -0.38, -0.38], "Si179": [1.09, -1.12, -2.13], "Si180": [0.25, 1.76, -2.03], "Si177": [-1.77, -0.43, -2.01], "Si207": [-0.07, -0.94, 2.65], "C165": [1.55, 0.6, -2.73], "C163": [-0.58, -1.7, -2.71], "C164": [-1.46, 1.32, -2.66], "O250": [-2.45, 1.49, 1.87], "O245": [-1.66, -0.89, 2.9], "O225": [3.3, 1.27, -0.46], "O247": [0.51, -2.46, 2.55], "O253": [-2.85, 2.59, -0.42]}}, "change of HSE06's formation energy in a cell of twice the area, eV": 0.0, "higher_forms_without_the_electronic_search": {"r²SCAN": [{"eV_higher": 0.08, "net_spin_moment_mu_B": 0, "new_bonds_angstrom": {"O222–C283": 1.43, "O229–C283": 1.36, "O234–C283": 1.42, "O277–C283": 1.39}}]}}], "to_add_to_HSE06's_formation_energies_eV": {"with C from 4H-SiC that is in equilibrium with the element Si": 0.55, "with Si from amorphous SiO₂ that is in equilibrium with the element O": -8.58}, "charges_tried_and_not_held": {"HSE06": {"−1": "an electron lay in the stack's own empty states, wholly or in part"}, "r²SCAN": {"+4": "a hole lay in the stack's own filled states, wholly or in part", "+3": "a hole lay in the stack's own filled states, wholly or in part", "+2": "the charge or a change of bonds went elsewhere in the stack", "+1": "a hole lay in the stack's own filled states, wholly or in part", "−1": "an electron lay in the stack's own empty states, wholly or in part"}}, "agreement_of_the_functionals": {"formation_energies_of_one_sign": "1 of 1"}, "run_times": ["r²SCAN relaxation in our DFT code, 19 runs (282 atoms): 48 to 736 s each on 16 vCPUs (AMD EPYC, Intel Xeon, Intel Xeon 6975P-C).", "search of the defect's forms with the learned potential PET-MAD, 2 runs (282 atoms): 307 to 462 s each on 16 vCPUs (AMD EPYC).", "r²SCAN single point with a search for lower states in our DFT code, 2 runs (282 atoms): 100 to 122 s each on 16 vCPUs (AMD EPYC).", "r²SCAN rough single points on the proposed forms in our DFT code, 2 runs (282 atoms): 93 to 128 s each on 16 vCPUs (Intel Xeon).", "relaxations with a learned potential, and not DFT, 2 runs (282 atoms): 7 to 17 s each on one shared H100.", "HSE06 relaxation in our DFT code, 3 runs (282 atoms): 221 to 2,297 s each on 16 vCPUs (AMD EPYC, Intel Xeon).", "HSE06 single point with a search for lower states in our DFT code (282 atoms): 29 s on one H200.", "HSE06 single point with a search for lower states in our DFT code (282 atoms): 749 s on 32 vCPUs (AMD EPYC 9755).", "HISS single point with a search for lower states in our DFT code (282 atoms): 681 s on 32 vCPUs (AMD EPYC).", "HISS single point with a search for lower states in our DFT code (282 atoms): 53 s on one H200.", "TASK single point with a search for lower states in our DFT code, 2 runs (282 atoms): 84 to 120 s each on 16 vCPUs (AMD EPYC).", "HSE06 relaxation in our DFT code (564 atoms): 32 s on one H200.", "HSE06 relaxation in our DFT code (564 atoms): 32 s on one H100."]}